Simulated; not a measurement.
{"material": "amorphous Al₂Zr₂O₇ on monolayer MoTe₂", "family": "amorphous insulators on monolayer channels", "design": {"channel": "MoTe2", "host": "Zr", "guest": "Al", "share": 0.5, "nitrogen": 0}, "what": "one periodic stack of amorphous Al₂Zr₂O₇ and monolayer MoTe₂, with two interfaces", "formula": "Al28Mo12Zr28H8O102Te24", "method": "A stack is periodic, with one perfect trigonal prismatic sheet of 12 formula units between the two faces of a film of the insulator. The film was melted and quenched alone by the learned potential PET-MAD, with every mass set to 25 u, and four hydrogens on each face, which extra anions balance (two H₂O in an oxide). Restraints kept it within 21 Å, the anions apart, and each hydrogen on an anion near its face. That potential, with D3's dispersion, laid the sheet on the film and set the stack's height. Then r²SCAN+rVV10 relaxed its atoms for up to about eight steps at Γ, and r²SCAN at one other k-point lined up the sheet and the film's middle by the potentials at their atoms. The insulator's edges are medians over 6 cells of the glass alone, which PET-MAD quenched and r²SCAN relaxed. They are from PBE0 with 1/ε∞ of exact exchange, in one snapshot of PET-MAD's zero-point and 300 K vibrations. The sheet is cut from the 2H crystal, as r²SCAN+rVV10 relaxes that. Its edges are the free sheet's in HSE06, each moved as spin–orbit coupling moves r²SCAN's. The code is our DFT code, but for the crystal, the spin–orbit shifts and the glass's ε∞, which are VASP's.", "check_against_measurements": {"summary": "This method failed its check, against 20 barriers for holes by photoemission on MoS₂ and WS₂ of one or more layers. A change of insulator was 1.31 eV off (root mean square), where 0.5 was allowed and predicting no change gives 1.28. The values were 1.0 eV off, and the worst, one each of TiO₂ and ZnO, 2.5 eV. Three changes of channel on silica were 0.95 eV off, against 0.57. Six conduction edges by internal photoemission were from 0.4 eV too low to 1.4 eV too high. These figures are from before hydrogen was tethered to the anions in the melt. The channel's gap, which the barrier for electrons subtracts, is unchecked, as are the density, the permittivity and the bonds.", "properties": {}}, "caveats": ["The barriers rest on the dipoles of the film's faces, which the potential and the assumed amount of hydrogen set, and the standard errors leave that out. The potential feels no long-range field, and nothing keeps a film unpolarised. So a stack's barriers are for the film's middle, between faces whose own can differ by 2 eV. An insulator that is grown on a sheet may meet it quite differently, and its screening of the sheet's gap isn't included.", "A stack has a gap if r²SCAN gives it over 0.3 eV at its one k-point. The others are averaged in, and the mean is unsound if they are the majority.", "By our own rule, a cell is partly crystallised if its cations' strongest Bragg peak is over half a perfect crystal's. Glassy ones have 0.15 to 0.4 of it, and some lie between.", "The hybrid's gaps of these glasses can miss those of real films by about 2 eV either way. Silica's is 9.9 eV against a measured 8.9 (Afanas'ev and Stesmans, 2000).", "The quick quench leaves defects in some films, such as molecules of water, or silicon with under four anions."], "this_stack": {"electron_barrier_ev": 1.288, "hole_barrier_ev": 3.671, "r2scan_gap_at_one_k_point_ev": 1.516}, "mean_of_all_stacks": {"electron_barrier_ev": 1.435, "hole_barrier_ev": 3.525, "percent_with_a_gap": 100.0}, "partly_crystallised": false, "strongest_bragg_peak_of_the_cations": 0.234, "closest_pair_across_without_hydrogen": {"atoms": "Te–O", "angstrom": 3.18}, "hydrogens_on_no_anion": 0, "quench_ps": 14.4, "structure_from_learned_potential": {"lattice_angstrom": [[12.271, 0.0, 0.0], [-6.135, 10.627, 0.0], [0.0, 0.0, 25.978]], "sites_fractional": [["Mo", 0.1891, 0.6667, 0.0723], ["Te", 0.8531, 0.3312, 0.0023], ["Te", 0.8554, 0.335, 0.1403], ["Mo", 0.3534, 0.9982, 0.0736], ["Te", 0.0238, 0.6678, 0.0027], ["Te", 0.021, 0.6654, 0.1408], ["Mo", 0.1879, 0.166, 0.0717], ["Te", 0.8568, 0.8353, 0.0034], ["Te", 0.8546, 0.8333, 0.1414], ["Mo", 0.3541, 0.4991, 0.0716], ["Te", 0.0207, 0.1656, 0.0027], ["Te", 0.022, 0.1676, 0.141], ["Mo", 0.5219, 0.834, 0.072], ["Te", 0.188, 0.5002, 0.0026], ["Te", 0.1878, 0.4986, 0.1411], ["Mo", 0.5213, 0.3335, 0.0723], ["Te", 0.1889, 0.9987, 0.0032], ["Te", 0.1868, 0.0004, 0.1419], ["Mo", 0.689, 0.6676, 0.0716], ["Te", 0.3549, 0.3324, 0.0026], ["Te", 0.3535, 0.3327, 0.1407], ["Mo", 0.8544, 0.0006, 0.0726], ["Te", 0.5212, 0.6666, 0.0026], ["Te", 0.5219, 0.666, 0.1403], ["Mo", 0.688, 0.1662, 0.0728], ["Te", 0.3553, 0.8339, 0.0032], ["Te", 0.3552, 0.832, 0.1419], ["Mo", 0.856, 0.5003, 0.0707], ["Te", 0.5184, 0.163, 0.0049], ["Te", 0.5215, 0.1675, 0.142], ["Mo", 0.0221, 0.8337, 0.0725], ["Te", 0.6872, 0.5001, 0.0028], ["Te", 0.6914, 0.5013, 0.1395], ["Mo", 0.0213, 0.3332, 0.0715], ["Te", 0.688, 0.0005, 0.0031], ["Te", 0.6881, 0.0002, 0.1419], ["O", 0.663, 0.3114, 0.6363], ["Zr", 0.3935, 0.0942, 0.5049], ["O", 0.5958, 0.1539, 0.5091], ["O", 0.2196, 0.9545, 0.5315], ["O", 0.8947, 0.2281, 0.2456], ["O", 0.484, 0.535, 0.3354], ["Al", 0.3664, 0.041, 0.7351], ["O", 0.072, 0.7509, 0.5736], ["O", 0.7504, 0.4206, 0.4684], ["Zr", 0.9693, 0.6758, 0.7504], ["Al", 0.8992, 0.8355, 0.6707], ["O", 0.0208, 0.3469, 0.4441], ["Al", 0.1736, 0.0552, 0.6639], ["O", 0.7651, 0.2021, 0.5911], ["Al", 0.6615, 0.1559, 0.6468], ["O", 0.5038, 0.4716, 0.4517], ["Zr", 0.8399, 0.0765, 0.7043], ["O", 0.6897, 0.9864, 0.7477], ["Zr", 0.0591, 0.6994, 0.4], ["Zr", 0.7358, 0.3809, 0.3905], ["O", 0.0838, 0.148, 0.3523], ["O", 0.9908, 0.1332, 0.7463], ["O", 0.0281, 0.3193, 0.679], ["O", 0.4284, 0.1416, 0.5829], ["O", 0.9747, 0.3939, 0.7671], ["Zr", 0.9679, 0.2878, 0.6014], ["Zr", 0.4495, 0.8814, 0.8475], ["Al", 0.3106, 0.6325, 0.4648], ["O", 0.2403, 0.4754, 0.4916], ["O", 0.7256, 0.8074, 0.3618], ["O", 0.3234, 0.3456, 0.3928], ["Zr", 0.7645, 0.505, 0.6579], ["Al", 0.0716, 0.4369, 0.5019], ["Al", 0.1219, 0.1306, 0.5403], ["O", 0.7251, 0.7766, 0.8078], ["O", 0.9467, 0.7567, 0.3652], ["O", 0.007, 0.9611, 0.5198], ["Al", 0.0558, 0.8913, 0.5695], ["O", 0.0861, 0.5925, 0.5037], ["O", 0.9163, 0.3767, 0.5358], ["O", 0.8158, 0.7311, 0.454], ["O", 0.1219, 0.67, 0.7765], ["O", 0.3717, 0.9388, 0.4665], ["O", 0.5766, 0.9507, 0.4002], ["O", 0.8322, 0.1139, 0.5121], ["O", 0.4649, 0.0638, 0.3605], ["O", 0.7908, 0.8753, 0.6965], ["O", 0.2162, 0.186, 0.7017], ["Zr", 0.3158, 0.3386, 0.4733], ["Al", 0.3958, 0.5327, 0.7815], ["Al", 0.9161, 0.3729, 0.7024], ["O", 0.0262, 0.7517, 0.8805], ["O", 0.8586, 0.5852, 0.8118], ["O", 0.7285, 0.2648, 0.3249], ["Al", 0.2436, 0.2495, 0.3384], ["O", 0.5392, 0.8285, 0.8994], ["O", 0.6064, 0.9913, 0.6254], ["Zr", 0.4773, 0.8127, 0.5798], ["O", 0.4561, 0.5499, 0.843], ["O", 0.6963, 0.5475, 0.39], ["O", 0.289, 0.4225, 0.6616], ["Zr", 0.9932, 0.5605, 0.5749], ["Zr", 0.2818, 0.4733, 0.5883], ["O", 0.3779, 0.5844, 0.2611], ["O", 0.1286, 0.0439, 0.6005], ["O", 0.8977, 0.6903, 0.6821], ["O", 0.244, 0.0459, 0.7738], ["Zr", 0.5888, 0.7143, 0.8668], ["O", 0.6911, 0.2035, 0.4162], ["O", 0.0017, 0.9733, 0.4151], ["O", 0.6106, 0.3123, 0.8981], ["Al", 0.4278, 0.4714, 0.2728], ["O", 0.4164, 0.6419, 0.6104], ["Zr", 0.1681, 0.3101, 0.726], ["O", 0.5716, 0.363, 0.5365], ["O", 0.5445, 0.4804, 0.2333], ["O", 0.9367, 0.456, 0.642], ["Al", 0.7058, 0.9347, 0.3701], ["O", 0.0384, 0.9513, 0.6976], ["Zr", 0.6741, 0.5396, 0.4837], ["O", 0.1263, 0.1991, 0.4732], ["O", 0.188, 0.2203, 0.7966], ["O", 0.2342, 0.491, 0.7735], ["Zr", 0.5484, 0.1802, 0.8226], ["O", 0.2318, 0.7126, 0.4315], ["O", 0.9712, 0.8236, 0.7801], ["O", 0.4264, 0.2561, 0.8335], ["O", 0.6702, 0.6404, 0.5367], ["Zr", 0.2203, 0.7963, 0.5113], ["O", 0.503, 0.777, 0.8027], ["O", 0.5943, 0.9265, 0.5212], ["O", 0.939, 0.4993, 0.384], ["O", 0.5323, 0.0615, 0.8753], ["O", 0.7334, 0.6978, 0.8988], ["Zr", 0.7142, 0.3202, 0.5437], ["Al", 0.7887, 0.7185, 0.3855], ["O", 0.3886, 0.4185, 0.5525], ["Zr", 0.9952, 0.1602, 0.4157], ["O", 0.8103, 0.0384, 0.4178], ["O", 0.2916, 0.332, 0.2826], ["Al", 0.0248, 0.4133, 0.383], ["Zr", 0.3729, 0.8756, 0.3883], ["O", 0.0593, 0.7875, 0.4637], ["O", 0.9497, 0.2646, 0.3547], ["Zr", 0.0921, 0.9654, 0.3511], ["O", 0.4464, 0.0033, 0.7823], ["Zr", 0.8801, 0.7565, 0.8522], ["Al", 0.4286, 0.2971, 0.5736], ["O", 0.2944, 0.2015, 0.5296], ["O", 0.7259, 0.3017, 0.8121], ["O", 0.0298, 0.5191, 0.8491], ["Al", 0.4154, 0.1715, 0.3785], ["O", 0.8917, 0.82, 0.6029], ["O", 0.028, 0.9463, 0.2812], ["O", 0.664, 0.8265, 0.5935], ["Al", 0.528, 0.2707, 0.6804], ["O", 0.1023, 0.2568, 0.5702], ["Al", 0.7224, 0.7232, 0.5918], ["O", 0.2727, 0.7694, 0.8647], ["O", 0.4555, 0.2111, 0.7428], ["Al", 0.9648, 0.865, 0.465], ["O", 0.611, 0.433, 0.7048], ["O", 0.1951, 0.8626, 0.3664], ["Zr", 0.7492, 0.0118, 0.5758], ["Zr", 0.3554, 0.6064, 0.3465], ["O", 0.3462, 0.7231, 0.5211], ["O", 0.3567, 0.8798, 0.591], ["O", 0.4167, 0.6563, 0.4175], ["O", 0.4364, 0.3162, 0.6413], ["Zr", 0.6415, 0.8081, 0.75], ["O", 0.3826, 0.7767, 0.3316], ["Al", 0.8664, 0.4379, 0.8019], ["O", 0.892, 0.0959, 0.6272], ["Zr", 0.6793, 0.0639, 0.4683], ["Zr", 0.0733, 0.0297, 0.7748], ["O", 0.9798, 0.966, 0.8484], ["Zr", 0.4854, 0.4908, 0.6779], ["O", 0.8117, 0.517, 0.5762], ["Al", 0.3876, 0.0157, 0.6249], ["O", 0.5059, 0.1052, 0.6741], ["Al", 0.8344, 0.2085, 0.3068], ["O", 0.3826, 0.1845, 0.4434], ["O", 0.5442, 0.3247, 0.368], ["O", 0.3793, 0.3936, 0.7493], ["O", 0.2763, 0.1221, 0.3437], ["O", 0.5013, 0.6266, 0.7289], ["Al", 0.6278, 0.1103, 0.3585], ["Al", 0.3348, 0.2351, 0.7751], ["Al", 0.1121, 0.6881, 0.8549], ["O", 0.855, 0.4787, 0.7271], ["O", 0.1742, 0.5112, 0.3592], ["O", 0.2754, 0.9917, 0.6741], ["O", 0.7846, 0.2132, 0.6942], ["Al", 0.5149, 0.4531, 0.3834], ["O", 0.661, 0.6039, 0.6407], ["O", 0.7161, 0.0495, 0.3233], ["O", 0.1176, 0.476, 0.579], ["Al", 0.1138, 0.5192, 0.7923], ["H", 0.9842, 0.2749, 0.2432], ["H", 0.5692, 0.4184, 0.2386], ["H", 0.9985, 0.9982, 0.266], ["H", 0.4255, 0.6606, 0.2417], ["H", 0.4141, 0.2894, 0.8649], ["H", 0.6597, 0.284, 0.9169], ["H", 0.9889, 0.0247, 0.8749], ["H", 0.6699, 0.3974, 0.8873]]}, "structure_after_r2scan": {"lattice_angstrom": [[12.271, 0.0, 0.0], [-6.135, 10.627, 0.0], [0.0, 0.0, 25.978]], "sites_fractional": [["Mo", 0.2431, 0.6889, 0.07], ["Te", 0.9045, 0.3551, 0.9994], ["Te", 0.9076, 0.3591, 0.1388], ["Mo", 0.4008, 0.019, 0.0709], ["Te", 0.076, 0.6895, 0.0013], ["Te", 0.0733, 0.6892, 0.1378], ["Mo", 0.2397, 0.1864, 0.0688], ["Te", 0.9069, 0.8564, 0.0001], ["Te", 0.9062, 0.856, 0.1389], ["Mo", 0.4014, 0.5188, 0.0693], ["Te", 0.071, 0.1881, 0.0009], ["Te", 0.072, 0.1895, 0.1372], ["Mo", 0.5727, 0.8605, 0.0693], ["Te", 0.2396, 0.5237, 0.9989], ["Te", 0.2384, 0.5211, 0.1393], ["Mo", 0.5738, 0.3602, 0.0704], ["Te", 0.2398, 0.0214, 0.999], ["Te", 0.2372, 0.0224, 0.1402], ["Mo", 0.7424, 0.6889, 0.0693], ["Te", 0.406, 0.3548, 0.0001], ["Te", 0.4024, 0.353, 0.1384], ["Mo", 0.9015, 0.0199, 0.0696], ["Te", 0.5714, 0.6891, 0.0022], ["Te", 0.5724, 0.6895, 0.1369], ["Mo", 0.7434, 0.189, 0.0707], ["Te", 0.4049, 0.8573, 0.0006], ["Te", 0.4064, 0.8556, 0.1401], ["Mo", 0.9049, 0.5213, 0.0688], ["Te", 0.5723, 0.1879, 0.0043], ["Te", 0.573, 0.1899, 0.1388], ["Mo", 0.0741, 0.8588, 0.0694], ["Te", 0.7405, 0.5236, 0.0], ["Te", 0.7426, 0.5242, 0.1393], ["Mo", 0.0729, 0.3595, 0.0688], ["Te", 0.7386, 0.0236, 0.9993], ["Te", 0.7387, 0.022, 0.1403], ["O", 0.6489, 0.3161, 0.6388], ["Zr", 0.3786, 0.0816, 0.5073], ["O", 0.5857, 0.1461, 0.5097], ["O", 0.2037, 0.9451, 0.5296], ["O", 0.8803, 0.2187, 0.2448], ["O", 0.4792, 0.5344, 0.3382], ["Al", 0.3713, 0.0482, 0.7359], ["O", 0.0533, 0.7409, 0.5737], ["O", 0.7371, 0.4158, 0.4692], ["Zr", 0.946, 0.652, 0.7506], ["Al", 0.8902, 0.8357, 0.672], ["O", 0.008, 0.337, 0.4439], ["Al", 0.1723, 0.043, 0.6637], ["O", 0.75, 0.2038, 0.5955], ["Al", 0.6496, 0.1685, 0.6516], ["O", 0.4955, 0.469, 0.4526], ["Zr", 0.8332, 0.0789, 0.7054], ["O", 0.6719, 0.983, 0.7407], ["Zr", 0.0477, 0.6931, 0.3995], ["Zr", 0.7269, 0.3761, 0.3912], ["O", 0.08, 0.1454, 0.3516], ["O", 0.9788, 0.1165, 0.7483], ["O", 0.0041, 0.2965, 0.6838], ["O", 0.4234, 0.1327, 0.5842], ["O", 0.9583, 0.4088, 0.7674], ["Zr", 0.9547, 0.2818, 0.603], ["Zr", 0.4444, 0.8864, 0.8508], ["Al", 0.2964, 0.6222, 0.4619], ["O", 0.2288, 0.4669, 0.4885], ["O", 0.7201, 0.8047, 0.3617], ["O", 0.3193, 0.3373, 0.3925], ["Zr", 0.7418, 0.5138, 0.6551], ["Al", 0.059, 0.4282, 0.5014], ["Al", 0.1099, 0.1207, 0.542], ["O", 0.7167, 0.7798, 0.808], ["O", 0.9364, 0.7514, 0.3652], ["O", 0.9947, 0.954, 0.5198], ["Al", 0.0384, 0.8811, 0.57], ["O", 0.0705, 0.5837, 0.5035], ["O", 0.9006, 0.3674, 0.5354], ["O", 0.8043, 0.7265, 0.4539], ["O", 0.1103, 0.6685, 0.7803], ["O", 0.3601, 0.9293, 0.4673], ["O", 0.5674, 0.9432, 0.4001], ["O", 0.81, 0.1076, 0.516], ["O", 0.4555, 0.0565, 0.3629], ["O", 0.7867, 0.8784, 0.699], ["O", 0.2021, 0.1769, 0.6974], ["Zr", 0.3086, 0.3224, 0.4727], ["Al", 0.3787, 0.524, 0.782], ["Al", 0.8986, 0.3713, 0.7027], ["O", 0.0137, 0.7423, 0.881], ["O", 0.8469, 0.5652, 0.8137], ["O", 0.7199, 0.2604, 0.3261], ["Al", 0.2402, 0.2452, 0.3367], ["O", 0.5391, 0.8344, 0.8995], ["O", 0.5565, 0.9975, 0.6213], ["Zr", 0.4522, 0.7962, 0.5772], ["O", 0.4438, 0.5523, 0.8424], ["O", 0.6877, 0.5415, 0.3904], ["O", 0.27, 0.4143, 0.6604], ["Zr", 0.9808, 0.5507, 0.5744], ["Zr", 0.2666, 0.4577, 0.5852], ["O", 0.394, 0.5916, 0.263], ["O", 0.1165, 0.0316, 0.6014], ["O", 0.876, 0.688, 0.6844], ["O", 0.2392, 0.0447, 0.7716], ["Zr", 0.5806, 0.7145, 0.867], ["O", 0.6801, 0.1971, 0.4172], ["O", 0.9943, 0.9691, 0.4145], ["O", 0.5966, 0.3387, 0.8957], ["Al", 0.4366, 0.473, 0.2737], ["O", 0.4028, 0.6267, 0.6089], ["Zr", 0.1548, 0.2945, 0.7258], ["O", 0.5607, 0.3599, 0.5377], ["O", 0.5638, 0.4907, 0.2392], ["O", 0.943, 0.4399, 0.6386], ["Al", 0.6983, 0.9304, 0.3705], ["O", 0.0363, 0.9396, 0.6977], ["Zr", 0.6641, 0.5402, 0.4859], ["O", 0.1175, 0.192, 0.4738], ["O", 0.1752, 0.2096, 0.7957], ["O", 0.2175, 0.4817, 0.7732], ["Zr", 0.5457, 0.1855, 0.8296], ["O", 0.2157, 0.7033, 0.4313], ["O", 0.9534, 0.8063, 0.7792], ["O", 0.4051, 0.2424, 0.8394], ["O", 0.6572, 0.6461, 0.537], ["Zr", 0.2047, 0.7867, 0.5116], ["O", 0.5002, 0.7879, 0.8036], ["O", 0.5748, 0.916, 0.5206], ["O", 0.9313, 0.4926, 0.3843], ["O", 0.5212, 0.0653, 0.881], ["O", 0.7197, 0.6837, 0.8956], ["Zr", 0.7003, 0.3144, 0.543], ["Al", 0.7787, 0.7118, 0.3851], ["O", 0.3751, 0.4061, 0.5493], ["Zr", 0.9888, 0.1539, 0.4145], ["O", 0.8026, 0.0338, 0.4191], ["O", 0.3004, 0.3318, 0.2826], ["Al", 0.0169, 0.4064, 0.3828], ["Zr", 0.3622, 0.8654, 0.3891], ["O", 0.0448, 0.7787, 0.4635], ["O", 0.9414, 0.2579, 0.3542], ["Zr", 0.0856, 0.9604, 0.3501], ["O", 0.4469, 0.0128, 0.7865], ["Zr", 0.8721, 0.7528, 0.8528], ["Al", 0.4178, 0.2875, 0.5752], ["O", 0.2827, 0.1881, 0.532], ["O", 0.7303, 0.2917, 0.8237], ["O", 0.029, 0.5146, 0.8535], ["Al", 0.4063, 0.1647, 0.3805], ["O", 0.8743, 0.8169, 0.6038], ["O", 0.0324, 0.9382, 0.2796], ["O", 0.6419, 0.8321, 0.5993], ["Al", 0.5164, 0.2785, 0.6844], ["O", 0.0902, 0.246, 0.5723], ["Al", 0.7047, 0.7317, 0.5925], ["O", 0.2672, 0.7689, 0.866], ["O", 0.4516, 0.2202, 0.7478], ["Al", 0.9544, 0.8599, 0.4644], ["O", 0.5935, 0.4424, 0.7049], ["O", 0.1861, 0.858, 0.3681], ["Zr", 0.7154, 0.0167, 0.5784], ["Zr", 0.3498, 0.6046, 0.3444], ["O", 0.3294, 0.7088, 0.5193], ["O", 0.3308, 0.8625, 0.5877], ["O", 0.4095, 0.6671, 0.4152], ["O", 0.4235, 0.3152, 0.6416], ["Zr", 0.6295, 0.8071, 0.7501], ["O", 0.3644, 0.7704, 0.33], ["Al", 0.8704, 0.4304, 0.8211], ["O", 0.8655, 0.0868, 0.6271], ["Zr", 0.6644, 0.0541, 0.4674], ["Zr", 0.0638, 0.0152, 0.7741], ["O", 0.978, 0.9587, 0.8491], ["Zr", 0.4652, 0.4935, 0.677], ["O", 0.8005, 0.5113, 0.5761], ["Al", 0.4012, 0.0071, 0.6261], ["O", 0.4997, 0.116, 0.6814], ["Al", 0.8253, 0.2032, 0.3063], ["O", 0.3718, 0.1787, 0.4457], ["O", 0.5353, 0.3177, 0.3703], ["O", 0.3628, 0.3866, 0.7497], ["O", 0.2697, 0.1158, 0.3444], ["O", 0.4826, 0.6239, 0.7304], ["Al", 0.6187, 0.1059, 0.3587], ["Al", 0.326, 0.2314, 0.7797], ["Al", 0.1074, 0.6878, 0.8559], ["O", 0.8362, 0.4785, 0.7131], ["O", 0.1696, 0.5017, 0.3607], ["O", 0.2792, 0.9861, 0.674], ["O", 0.7695, 0.2128, 0.698], ["Al", 0.5061, 0.4472, 0.3846], ["O", 0.6392, 0.61, 0.6398], ["O", 0.7078, 0.0455, 0.3246], ["O", 0.1068, 0.464, 0.5736], ["Al", 0.1061, 0.5202, 0.7924], ["H", 0.9663, 0.2399, 0.2399], ["H", 0.5848, 0.4253, 0.2387], ["H", 0.9672, 0.9253, 0.2558], ["H", 0.3773, 0.6218, 0.2314], ["H", 0.3847, 0.2638, 0.8722], ["H", 0.6554, 0.3413, 0.9212], ["H", 0.0001, 0.0185, 0.8767], ["H", 0.6242, 0.4256, 0.8872]]}, "definitions": "The barrier for holes is the channel's valence edge less the insulator's, and that for electrons is the insulator's conduction edge less the channel's. By our own rule, the glass's valence edge passes over one filled level for every 20 anions, which in oxides usually puts it 0.2 to 0.7 eV under the highest, and with nitrogen can put it further. Its conduction edge passes over up to as many empty levels that are spread over fewer than ten atoms.", "run_times": ["r²SCAN and HSE06 on the channel in our DFT code, 2 runs (3 to 12 atoms): 17 to 235 s each on 16 vCPUs (AMD EPYC, Intel Xeon).", "melt, quench and vibrations of the glass with PET-MAD, 6 runs (110 atoms): 1,083 to 4,447 s each on 4 vCPUs (AMD EPYC, Intel Xeon).", "r²SCAN relaxation of the glass in our DFT code, 6 runs (110 atoms): 102 to 348 s each on 16 vCPUs (AMD EPYC, Intel Xeon).", "levels of the glass in our DFT code, once with HSE06 and twice with dielectric-dependent PBE0, 6 runs (110 atoms): 188 to 1,112 s each on 16 vCPUs (AMD EPYC, Intel Xeon).", "melt and quench of the film with PET-MAD, 16 runs (166 atoms): 1,392 to 5,990 s each on 4 vCPUs (AMD EPYC, Intel Xeon).", "relaxation of the sheet on the film with PET-MAD and D3, 16 runs (202 atoms): 452 to 1,607 s each on 4 vCPUs (AMD EPYC).", "r²SCAN+rVV10 relaxation of the stack in our DFT code, 16 runs (202 atoms): 108 to 509 s each on 16 vCPUs (AMD EPYC, Intel Xeon)."]}